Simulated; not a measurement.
{"formula": "Mn2O3", "space_group": "Pbca", "property": "relaxed structure and ground state", "method": {"name": "r²SCAN0", "program": "dft", "in_general": "The crystal is relaxed with density functional theory in a plane-wave PAW code, using r²SCAN0, a hybrid of r²SCAN with a quarter of exact exchange, with spin. DFT starts from a learned potential's guess (PET-MAD or PET-OMat) where that lies near the starting structure, and from the starting structure too where the guess goes far. A few collinear magnetic orders are tried wherever a moment survives, and the relaxation keeps the starting symmetry unless such an order lowers it. All this is at 0 K, for perfectly ordered crystals, without zero-point energy, spin–orbit coupling, a Hubbard U or long-range dispersion forces. Here r²SCAN relaxes each crystal first and searches its magnetic orders. r²SCAN0 then relaxes it again on a coarser k-mesh, and its energy is corrected to the usual mesh by the change that r²SCAN shows between the two. In HSE06, where we tested it, that leaves an error of about 2 meV per atom in an insulator, and up to 20 in a metal. Where both functionals give a crystal no moments and a gap of over 0.15 eV, and r²SCAN shows that the coarser mesh displaces its structure, that is corrected in the same way."}, "values": {"volume_Å3_per_atom": 10.29, "density_g_per_cm3": 5.1, "formation_energy_eV_per_atom": -2.057, "band_gap_eV": 3.34, "least_direct_gap_eV": 3.34, "magnetic_order": "antiferromagnetic", "net_spin_moment_μB_per_formula_unit": 0.0, "largest_atomic_spin_moment_μB": 3.4}, "structure": {"cell": {"a": 9.366, "b": 9.422, "c": 9.328}, "sites": [["Mn", "4a", 0, 0, 0], ["Mn", "4b", 0, 0, 0.5], ["Mn", "8c", 0.0142, 0.2447, 0.2172], ["Mn", "8c", 0.2129, 0.0022, 0.7558], ["Mn", "8c", 0.2409, 0.7147, 0.0086], ["O", "8c", 0.0735, 0.6224, 0.1505], ["O", "8c", 0.084, 0.1257, 0.8604], ["O", "8c", 0.119, 0.6482, 0.4211], ["O", "8c", 0.1413, 0.1514, 0.595], ["O", "8c", 0.1446, 0.581, 0.8809], ["O", "8c", 0.1571, 0.0883, 0.1401]], "relaxed_in": "r²SCAN0", "starting_structure": "a measured one from the Crystallography Open Database", "before_relaxation": {"space_group": "Pbca", "cell": {"a": 9.405, "b": 9.423, "c": 9.416}, "sites": [["Mn", "4a", 0, 0, 0], ["Mn", "4b", 0, 0, 0.5], ["Mn", "8c", 0.0059, 0.2475, 0.2152], ["Mn", "8c", 0.2147, 0.0013, 0.753], ["Mn", "8c", 0.2456, 0.7149, 0.0046], ["O", "8c", 0.0805, 0.6276, 0.1492], ["O", "8c", 0.0851, 0.1299, 0.8557], ["O", "8c", 0.1241, 0.6469, 0.4196], ["O", "8c", 0.1343, 0.1471, 0.5869], ["O", "8c", 0.1443, 0.5824, 0.8745], ["O", "8c", 0.1503, 0.0847, 0.133]]}}, "measured": ["Measured at an unlisted temperature: a = 9.405 Å, b = 9.423 Å and c = 9.416 Å (Geller, Acta Crystallographica B, 1971; COD 9007520). The relaxed volume is 1.4% smaller. In the measured cell, the relaxed fractional coordinates put every atom within 0.11 Å of its measured place."], "notes_on_the_results": {"notes": ["Relaxed Mn₂O₃: space group Pbca, 80 atoms in the primitive cell, 10.29 Å³ per atom, 5.10 g/cm³", "Neighbours: Mn1 and Mn2 have 6 O at 1.91 to 2.14 Å [MnO₆ octahedron, uneven bonds, angles 83 to 97°]. Mn3 has 6 O (5 at 1.88 to 2.12 and 1 at 2.40 Å). Mn4 has 6 O at 1.84 to 2.27 Å. Mn5 has 6 O (4 at 1.86 to 1.96 and 2 at 2.23 to 2.30 Å). O1, O4 and O6 have 4 Mn at 1.84 to 2.23 Å. O2, O3 and O5 have 4 Mn (3 at 1.91 to 2.01 and 1 at 2.27 to 2.40 Å). The shortest Mn–Mn distance is 3.02 Å.", "Formation energy: −2.057 eV per atom, from antiferromagnetic δ-Mn (space group Im-3m, not its usual form) and O₂ molecules.", "Magnetism: antiferromagnetic, with no net moment. Spins are opposed in all of the Mn3–Mn5 pairs at 3.02 Å and in none of the Mn1–Mn4 pairs at 3.03 Å. The moments within atomic spheres, whose radii are about 0.4 of each atom's shortest bond and so grow with it, are Mn2 ±3.36, Mn1 ±3.40, Mn5 ±3.30, Mn3 ±3.33, Mn4 ±3.27, O3 ±0.05, O4 ±0.09, O6 ±0.10, O2 ±0.05, O1 ±0.04 μB. r²SCAN searched the magnetic orders from 52 collinear starts, and its best with opposed spins was then relaxed in r²SCAN0, as were parallel spins. In r²SCAN0 it lies 10.5 meV per Mn below them. In r²SCAN itself, the best order with opposed spins lies 8.8 meV per Mn below parallel spins. The parallel state has little or no gap there.", "r²SCAN had relaxed the crystal to 10.40 Å³ per atom.", "Band gap (r²SCAN0): 3.34 eV, direct, at the zone-boundary point k = (0.5, 0, 0). The conduction bands are as low at Γ, to within 0.01 eV. On this structure r²SCAN's gap is 0.61 eV, and direct, at Γ. Here k is in the reciprocal axes of the conventional cell."]}, "run_times": {"this_calculation": ["The learned potential PET-OMat, first guess at the structure, which DFT may not use (80 atoms): 12 s on 4 vCPUs (Intel Xeon).", "r²SCAN single point, 66 runs (80 atoms, spin-polarised): from 23 s (3×3×3 k-mesh, light settings) to 4.1 min (54 k-points) on 16 vCPUs, summing to 68 min.", "r²SCAN single point, 2 runs (80 atoms, 2 k-points, spin-polarised): 42 to 56 s each on 4 vCPUs (AMD EPYC).", "r²SCAN relaxation, 15 runs (80 atoms, spin-polarised): from 1.9 min (3×3×3 k-mesh, 8 steps) to 10 min (54 k-points, 2 steps) on 16 vCPUs, summing to 60 min.", "r²SCAN0 single point, 3 runs (80 atoms, spin-polarised): from 45 s (2 k-points) to 78 s (4 k-points) on 32 vCPUs (AMD EPYC), summing to 3.0 min.", "PBEsol+U single point, 4 runs (80 atoms, 4 k-points, spin-polarised): 54 to 69 s each on 4 vCPUs (AMD EPYC), summing to 4.2 min.", "PBEsol+U search for the lowest filling of the orbitals, 2 runs (80 atoms, 4 k-points, spin-polarised, light settings): 2.4 to 4.1 min each on 4 vCPUs (AMD EPYC).", "r²SCAN0 single point, 2 runs (80 atoms, 2 k-points, spin-polarised): 7.6 to 8.7 min each on 32 vCPUs (AMD EPYC).", "r²SCAN0 relaxation, 2 runs (80 atoms, 2 k-points, spin-polarised): 1.8 min (7 steps) and 2.9 min (8 steps) on 32 vCPUs (AMD EPYC).", "r²SCAN single point with band energies, 2 runs (80 atoms, 54 k-points, spin-polarised): 1.9 min (bands at 10 k-points) and 2.4 min (bands at 47 k-points) on 16 vCPUs (Intel Xeon).", "r²SCAN0 single point with band energies (80 atoms, 4 k-points, bands at 1 k-point, spin-polarised): 89 s on 32 vCPUs (AMD EPYC).", "Together these used 50 vCPU-hours."]}}